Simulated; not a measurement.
{"material": "amorphous Ta₃₆Ti₂₉Nb₂₈Te₇ oxide", "family": "optical oxide films and glasses", "design": {"base": "Ta", "second": "Ti", "second_percent": 29, "third": "Nb", "third_percent": 28, "fourth": "Te", "fourth_percent": 7}, "nominal_atomic_percent": {"Nb": 8.43, "O": 69.88, "Ta": 10.84, "Te": 2.11, "Ti": 8.73}, "method": "One cell of this glass, which learned potentials quenched from the melt and DFT then relaxed. One cell's values scatter about the glass's. Springs kept the hot anions from pairing. So fast a quench leaves more disorder than a real glass has, and the composition may really crystallise or unmix. VASP then calculated the cells in r²SCAN+rVV10 at one k-point, without spin. A cell counts as relaxed if no force is over 0.15 eV/Å. A learned potential proposes how the ions follow a strain or a field, and directions in which it slides are pinned. That can leave one cell's modulus a fifth too high. The moduli are Voigt's averages, an upper bound. Neighbours are counted within 1.32 times the cation's usual distance to its three nearest anions, and their means are over the cations. The mean bond length averages each kind of bond's median. The formation energy is from the elements' crystals and molecules, whose runs had their own cutoff and k-meshes, with no correction. The electrons' responses are plain r²SCAN's. The spectrum is of independent electrons on a finer mesh, with the empty bands raised by HSE06's shift. Tauc's line is fitted where α is 30,000 to 200,000 per cm, and no gap is given where it ends well below the cells' lowest transitions. The index is at 633 nm, from ε∞ in a finite field, with that spectrum's dispersion.", "check_against_measurements": {"summary": "Against measurements on dense films and bulk glasses of oxides and oxynitrides, this method's mean error, and its root-mean-square error in a change, were: density 1% low and 5% (45 cases); Young's modulus 18% low and 21% (29 cases); index 1% high and 3% (34 cases); dielectric constant κ 3% low and 37% (76 cases); Tauc gap 13% low and 23% (31 cases, and 1 with no value). Over amorphous materials of all sorts, they were 1% high and 2% for 50 bond lengths, and 1% high and 13% for 53 coordination numbers. No formation energy or thermal conductivity was compared.", "properties": {"density": {"bar": "met", "least_change_taken_as_resolved": "12%"}, "Young's modulus": {"bar": "missed, with an error in a change of 21% (23% among films), against a bar of 11% and 64% for predicting no change", "least_change_taken_as_resolved": "26%"}, "refractive index": {"bar": "missed, with an error in a change of 4.1% among films, against a bar of 3.5% and 19% for predicting no change", "least_change_taken_as_resolved": "7%"}, "dielectric constant κ": {"bar": "missed, with an error in a change of 37% (45% among films), against a bar of 15% and 90% for predicting no change", "least_change_taken_as_resolved": "57%"}, "Tauc gap": {"bar": "missed, with an error in a change of 23%, against a bar of 9% and 39% for predicting no change", "least_change_taken_as_resolved": "26%"}, "mean bond length": {"bar": "missed, with an error in a change of 2.7% among films, against a bar of 2% and 22% for predicting no change", "least_change_taken_as_resolved": "4%"}, "mean coordination number": {"bar": "missed, with an error in a change of 13% (15% among films), against a bar of 10% and 69% for predicting no change", "least_change_taken_as_resolved": "17%"}}}, "atoms_in_the_cell": {"Nb": 9, "O": 72, "Ta": 11, "Te": 2, "Ti": 9}, "density_g_per_cm3": 5.494, "youngs_modulus_gpa": 86.018, "mean_coordination": 5.548, "mean_bond_length_angstrom": 1.961, "formation_energy_ev_per_atom": -2.913, "static_dielectric_constant": 29.063, "refractive_index": 2.212, "tauc_gap_ev": 3.904, "bulk_modulus_gpa": 70.021, "shear_modulus_gpa": 33.205, "electronic_dielectric_constant": 4.634, "hse06_gap_between_levels_at_gamma_ev": 3.865, "failures": [], "structure_from_the_learned_potential": {"cubic_cell_side_angstrom": 11.223, "positions_angstrom": {"Nb": [[8.159, 4.01, 8.863], [9.408, 1.83, 11.02], [11.189, 3.42, 2.925], [3.349, 2.499, 1.415], [3.439, 10.23, 8.698], [4.876, 1.1, 4.363], [1.596, 5.019, 5.644], [8.596, 10.112, 7.595], [5.646, 8.935, 5.795]], "O": [[6.955, 6.097, 0.034], [8.458, 5.983, 5.918], [7.607, 8.718, 4.24], [4.193, 2.305, 8.482], [6.495, 8.883, 0.403], [6.526, 5.933, 4.164], [7.837, 4.386, 2.006], [5.578, 10.667, 5.057], [11.114, 5.18, 6.283], [8.641, 6.663, 2.42], [10.582, 10.327, 8.479], [5.124, 4.512, 6.768], [5.689, 2.003, 5.954], [3.036, 0.084, 7.176], [10.361, 8.466, 3.033], [6.944, 5.329, 8.279], [7.44, 3.795, 4.839], [10.74, 7.784, 5.592], [11.145, 2.847, 10.554], [4.429, 2.343, 2.94], [2.677, 3.345, 10.781], [1.431, 3.922, 4.229], [9.948, 4.47, 3.795], [4.513, 1.724, 0.19], [9.541, 5.281, 8.465], [1.481, 9.405, 5.725], [1.013, 10.109, 0.864], [3.802, 9.891, 1.336], [9.996, 10.264, 6.014], [2.214, 8.551, 3.048], [5.769, 6.964, 6.487], [7.943, 1.092, 0.879], [4.48, 4.945, 9.474], [1.601, 3.674, 1.724], [9.07, 7.219, 10.909], [0.655, 0.839, 5.91], [3.277, 6.052, 5.476], [4.858, 10.39, 9.845], [9.159, 10.908, 3.045], [10.373, 0.226, 10.856], [9.176, 1.603, 4.695], [4.656, 8.179, 4.304], [4.491, 9.234, 7.195], [9.772, 2.441, 1.832], [6.819, 1.376, 3.733], [0.46, 8.373, 10.315], [0.694, 10.507, 3.682], [4.781, 4.2, 0.761], [3.691, 5.808, 2.605], [2.302, 1.05, 1.736], [1.28, 6.646, 4.208], [10.749, 5.013, 1.069], [3.315, 11.101, 3.928], [6.537, 3.199, 9.774], [0.186, 1.775, 3.603], [1.361, 5.725, 10.115], [5.903, 7.577, 9.219], [0.598, 7.15, 7.76], [9.545, 8.178, 7.661], [7.273, 9.146, 6.796], [8.765, 2.012, 9.353], [3.283, 6.834, 8.157], [1.633, 9.282, 8.299], [8.2, 3.165, 7.153], [8.019, 9.569, 9.381], [3.163, 8.614, 10.007], [3.368, 1.827, 5.404], [2.098, 11.21, 9.808], [8.812, 4.056, 10.776], [4.432, 7.174, 0.505], [7.942, 0.526, 6.979], [2.461, 3.885, 6.908]], "Ta": [[2.155, 10.371, 2.274], [5.052, 6.179, 8.18], [4.755, 3.156, 10.084], [3.221, 7.03, 3.873], [1.747, 7.359, 9.243], [7.407, 8.018, 10.302], [0.995, 4.178, 11.145], [8.872, 5.593, 0.736], [7.648, 2.08, 5.732], [0.086, 9.013, 7.075], [0.51, 10.271, 10.158]], "Te": [[5.439, 5.847, 1.434], [8.534, 8.873, 2.687]], "Ti": [[6.688, 5.413, 5.845], [0.502, 8.39, 4.196], [4.047, 2.981, 6.819], [10.622, 0.331, 4.65], [8.375, 1.27, 2.629], [2.221, 0.081, 5.568], [8.182, 5.15, 3.581], [9.862, 6.372, 6.998], [4.576, 8.995, 0.016]]}}, "structure_relaxed_by_dft": {"cubic_cell_side_angstrom": 11.213, "positions_angstrom": {"Nb": [[8.161, 4.007, 8.847], [9.381, 1.86, 10.991], [11.157, 3.449, 2.888], [3.376, 2.514, 1.433], [3.433, 10.241, 8.695], [4.881, 1.113, 4.373], [1.577, 4.978, 5.649], [8.596, 10.134, 7.569], [5.637, 8.916, 5.793]], "O": [[6.972, 6.07, 0.007], [8.433, 5.988, 5.947], [7.556, 8.74, 4.171], [4.204, 2.235, 8.476], [6.508, 8.838, 0.389], [6.53, 5.96, 4.152], [7.791, 4.387, 1.994], [5.539, 10.658, 5.059], [11.099, 5.17, 6.308], [8.654, 6.648, 2.403], [10.572, 10.314, 8.483], [5.129, 4.498, 6.761], [5.678, 2.017, 5.946], [3.011, 0.088, 7.168], [10.344, 8.465, 3.067], [6.924, 5.322, 8.302], [7.41, 3.806, 4.803], [10.739, 7.761, 5.613], [11.137, 2.842, 10.521], [4.429, 2.386, 2.986], [2.689, 3.294, 10.773], [1.368, 3.845, 4.256], [9.93, 4.46, 3.794], [4.549, 1.72, 0.224], [9.54, 5.291, 8.491], [1.46, 9.388, 5.737], [1.069, 10.131, 0.856], [3.854, 9.86, 1.381], [9.987, 10.27, 6.036], [2.202, 8.526, 3.065], [5.746, 6.947, 6.478], [7.914, 1.084, 0.855], [4.457, 4.899, 9.439], [1.618, 3.663, 1.728], [9.097, 7.191, 10.89], [0.644, 0.878, 5.878], [3.288, 5.963, 5.449], [4.868, 10.385, 9.85], [9.141, 10.901, 3.038], [10.384, 0.264, 10.859], [9.173, 1.624, 4.68], [4.622, 8.158, 4.318], [4.49, 9.24, 7.191], [9.714, 2.44, 1.831], [6.815, 1.371, 3.744], [0.452, 8.399, 10.331], [0.709, 10.483, 3.684], [4.806, 4.206, 0.742], [3.693, 5.781, 2.569], [2.348, 1.051, 1.76], [1.279, 6.617, 4.239], [10.74, 4.917, 1.126], [3.294, 11.122, 3.92], [6.546, 3.18, 9.753], [0.17, 1.724, 3.489], [1.377, 5.74, 10.17], [5.896, 7.556, 9.203], [0.572, 7.159, 7.813], [9.512, 8.169, 7.655], [7.278, 9.164, 6.752], [8.781, 2.006, 9.301], [3.268, 6.846, 8.179], [1.644, 9.292, 8.307], [8.179, 3.21, 7.115], [8.018, 9.554, 9.356], [3.154, 8.648, 10.028], [3.354, 1.838, 5.42], [2.109, 0.048, 9.787], [8.81, 4.02, 10.78], [4.415, 7.129, 0.423], [7.903, 0.553, 6.954], [2.454, 3.874, 6.93]], "Ta": [[2.197, 10.363, 2.289], [5.03, 6.161, 8.163], [4.759, 3.124, 10.069], [3.214, 6.986, 3.867], [1.74, 7.37, 9.283], [7.426, 7.987, 10.259], [1.015, 4.151, 11.137], [8.856, 5.584, 0.731], [7.646, 2.081, 5.712], [0.083, 9.016, 7.091], [0.528, 10.305, 10.159]], "Te": [[5.418, 5.864, 1.401], [8.545, 8.882, 2.659]], "Ti": [[6.68, 5.399, 5.834], [0.515, 8.39, 4.22], [4.041, 2.971, 6.834], [10.634, 0.387, 4.576], [8.343, 1.275, 2.592], [2.215, 0.126, 5.556], [8.146, 5.143, 3.567], [9.85, 6.38, 7.015], [4.597, 8.996, 0.008]]}}, "run_times": ["melt and quench on the learned potential PET-MAD-S 1.6 (with VASP's single points, to correct its pressure), 6 runs (99 to 103 atoms): 4,501 to 12,977 s each on 4 vCPUs (AMD EPYC, Intel Xeon).", "r²SCAN+rVV10 relaxation in VASP, 6 runs (99 to 103 atoms): 997 to 5,837 s each on 16 vCPUs (AMD EPYC, Intel Xeon).", "r²SCAN response to a field in VASP, 4 runs (103 atoms): 1,398 to 3,985 s each on 16 vCPUs (AMD EPYC, Intel Xeon).", "r²SCAN+rVV10 force constants in VASP, 4 runs (103 atoms): 784 to 1,145 s each on 16 vCPUs (AMD EPYC, Intel Xeon).", "r²SCAN+rVV10 elastic constants in VASP, 6 runs (99 to 103 atoms): 1,402 to 1,668 s each on 16 vCPUs (AMD EPYC, Intel Xeon).", "HSE06 levels in VASP, 4 runs (103 atoms): 232 to 419 s each on 16 vCPUs (AMD EPYC, Intel Xeon).", "r²SCAN optical spectrum in VASP, 4 runs (103 atoms): 831 to 1,450 s each on 16 vCPUs (AMD EPYC)."]}